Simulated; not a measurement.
{"material": "amorphous Ni₄₁Cu₂₄Al₂₃P₁₂", "nominal_atomic_percent": {"Al": 23.0, "Cu": 24.0, "Ni": 41.0, "P": 12.0}, "how_its_cells_were_made": "The learned potential PET-MAD-S 1.6 cooled 6 melts of about 100 atoms (starting temperature 1500 to 1900 K) at 17 to 21 K/ps, with its pressure corrected to DFT's, to 45% of their starting temperature, and then to 300 K in a few ps. VASP, in r²SCAN at one k-point, without spin, then relaxed each glass's atoms and volume at 0 K. So fast a quench leaves more disorder than a real glass has, and the composition may really crystallise or unmix.", "cell": "Number 1 of 6. One cell's values scatter about the glass's.", "atoms_in_the_cell": {"Al": 23, "Cu": 23, "Ni": 40, "P": 12}, "structure": {"method": "A learned potential's quench, relaxed in r²SCAN by VASP.", "cubic_cell_side_angstrom": 10.584, "positions_angstrom": {"Al": [[5.79, 3.03, 1.07], [0.6, 5.77, 8.91], [0.96, 10.13, 6.0], [8.0, 10.2, 9.66], [6.98, 6.12, 10.16], [7.88, 10.18, 6.79], [6.17, 7.31, 4.1], [3.18, 7.05, 0.88], [5.59, 8.9, 6.41], [8.85, 4.41, 9.0], [4.36, 9.36, 4.04], [6.12, 3.43, 7.16], [10.28, 2.0, 6.15], [1.42, 1.43, 0.67], [8.54, 4.02, 6.36], [0.07, 9.59, 3.46], [10.34, 5.59, 0.81], [3.29, 5.23, 4.62], [5.32, 9.83, 9.82], [5.24, 6.57, 7.85], [7.38, 1.15, 3.52], [9.37, 8.31, 0.98], [4.48, 5.01, 10.1]], "Cu": [[3.1, 1.06, 9.43], [1.9, 3.49, 5.71], [4.32, 3.11, 5.35], [3.6, 4.65, 7.19], [1.65, 7.59, 4.63], [5.58, 6.72, 1.6], [1.59, 5.96, 6.57], [0.91, 1.63, 8.3], [8.01, 6.37, 1.89], [3.85, 4.77, 1.89], [8.93, 1.91, 8.23], [5.63, 5.04, 3.34], [2.85, 6.75, 8.92], [5.71, 5.41, 5.77], [2.63, 0.29, 2.55], [2.19, 8.53, 2.43], [2.77, 1.38, 6.62], [2.84, 2.97, 3.17], [1.76, 5.7, 2.59], [6.41, 1.25, 8.36], [4.42, 2.91, 8.77], [6.56, 3.28, 4.66], [7.69, 1.94, 10.39]], "Ni": [[7.05, 8.5, 0.55], [4.63, 9.16, 1.64], [10.49, 4.72, 5.2], [8.93, 2.84, 4.18], [7.51, 7.51, 6.15], [7.89, 5.6, 4.53], [9.67, 6.21, 6.94], [2.11, 10.02, 8.04], [6.23, 0.52, 1.16], [9.12, 6.93, 9.51], [2.84, 9.35, 10.5], [3.29, 2.87, 0.53], [6.95, 9.64, 4.66], [0.16, 3.34, 9.97], [0.62, 9.86, 1.22], [0.23, 3.91, 7.53], [5.35, 0.7, 5.69], [4.09, 8.66, 8.1], [9.71, 4.93, 2.97], [7.63, 1.76, 6.06], [10.0, 10.16, 7.83], [1.41, 1.23, 4.51], [8.63, 10.53, 1.58], [3.95, 7.25, 5.83], [9.34, 0.3, 4.86], [0.62, 7.98, 8.07], [8.38, 4.13, 0.8], [3.88, 7.06, 3.29], [10.03, 0.69, 10.09], [0.9, 3.52, 1.71], [7.38, 5.67, 7.7], [9.78, 8.56, 5.67], [6.95, 8.27, 8.53], [8.45, 8.21, 3.46], [6.56, 3.86, 9.47], [10.42, 1.33, 2.7], [4.97, 7.48, 10.03], [0.92, 7.53, 0.03], [2.05, 4.99, 0.06], [0.06, 7.3, 2.68]], "P": [[4.4, 0.24, 7.68], [0.48, 3.2, 3.77], [3.6, 1.15, 4.46], [2.35, 8.22, 6.78], [8.97, 8.15, 7.73], [9.78, 6.69, 4.58], [9.59, 2.25, 0.96], [4.1, 0.78, 0.88], [6.72, 9.47, 2.5], [7.63, 4.09, 2.83], [2.2, 3.6, 8.88], [0.76, 9.55, 9.66]]}}, "density": {"method": "The volume that VASP's r²SCAN gave after the learned potential's quench.", "known_error": "Against 31 measured amorphous metals it was 3% high on average, and its root-mean-square error in a change was 9%.", "g_per_cm3": 6.73}, "resistivity": {"method": "Calculated by the Kubo–Greenwood formula, in r²SCAN without spin, by our plane-wave PAW DFT code, at 500 eV on a shifted 3×3×3 mesh. The formula's delta function is broadened to a half-width of 0.1 eV at 1/e of its height. The conductivity is averaged over the axes. The structure is VASP's relaxed one, with no thermal motion, so the temperature enters only by the Fermi function. Spin–orbit coupling, localisation beyond the cell, and a real sample's impurities, voids and surfaces are left out.", "known_error": "It narrowly missed our bar on 93 measured amorphous metals with under 40% of Mn, Fe and Co. It was about 10% low on average, and the root-mean-square error of the logarithm was 26% (32% among films), against 53% for one constant. By a split made afterwards, the 71 that are based on transition metals give 21% against 28%, with 83% of clearly different pairs in the right order, where our bar is 85%. All ten that measure over 300 µΩ cm came out at 0.4 to 0.7 of that. Only one of the 93 held nitrogen, and none was a boride or phosphide of an early transition metal.", "cautions": ["Some of these results are doubtful; see the notes after them."], "at_300_k_microohm_cm": 136.0, "at_other_broadenings_microohm_cm": {"0.05 eV": 165.0, "0.2 eV": 146.0, "0.4 eV": 151.0}, "notes_on_the_results": {"cautions": ["Halving or doubling the broadening changes it by over a fifth, so it isn't converged.", "Among the checked alloys that were calculated at 100 to 200 µΩ cm, one constant did as well as this method (22%), so a small difference from another such alloy may not be real."]}}, "density_of_states": {"method": "Our sums over the same levels, in r²SCAN without spin, by our plane-wave PAW DFT code, each broadened by exp(−x²/s²) with s = 0.15 eV, and counting both spins.", "known_error": "It wasn't checked against measurements. A measured Sommerfeld coefficient is larger than the bare one, by the electrons' coupling to vibrations and spins.", "at_the_fermi_level_per_ev_and_atom": 0.36}, "run_times": ["r²SCAN ground state and Kubo–Greenwood sums in our DFT code (98 atoms): 173 s on 16 vCPUs (AMD EPYC)."]}